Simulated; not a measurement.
{"formula": "ErCoH6", "space_group": "R-3m", "property": "relaxed structure and formation energy", "method": {"name": "r²SCAN", "program": "our DFT code", "known_error": "On compounds of trivalent lanthanides with 4f in the core in our tests, it missed measured volumes by 1.5% and five formation enthalpies by 0.1 eV per atom on average. Its competing phases and elements may have used any of our builds. Put on one zero, their energies agreed within 0.13 meV per atom in nine of ten, but about one magnetic run in fifty ended in another state."}, "notes": ["A learned potential took the relaxation's first steps, and DFT finished it. No distortion of lower symmetry was looked for, except any that an order of spins or orbitals brings, so the crystal may be unstable against one.", "The hull is built from a list of measured and predicted phases of these elements, in the same method. Most of those were relaxed by a learned potential and then loosely by DFT, which in a few left the potential's cell as it was.", "The formation energy leaves out zero-point energy, which matters with so much hydrogen.", "Our list of phases has no other structure of this formula, so none was compared.", "Er is calculated as trivalent, with its 4f electrons held in the core, so their moment and levels are left out. Its PAW file is pslibrary's, regenerated with an added f projector that was set by agreement with VASP.", "Holding 4f in the core leaves false steps in formation energy from one lanthanide to the next. The energy above the hull mostly cancels these steps. A frozen 4f shell overstates the lanthanides' contraction. In our r²SCAN tests against measured cells, insulators' volumes were typically 2% too large with Pr or Nd and 1 to 2% too small with Dy to Tm, against 0.5% too large with Y, La or Lu.", "The gap in r²SCAN is typically 20 to 30% too narrow, by our tests."], "values": {"formation_energy_eV_per_atom": -0.399, "energy_above_hull_meV_per_atom": 2, "band_gap_eV": 1.78, "gap_is_direct": false, "least_direct_gap_eV": 2.39, "density_g_per_cm3": 6.78, "volume_Å3_per_atom": 7.11, "magnetic_order_without_4f_moments": "none", "dimensions_of_bonding": 3, "is_polar": false, "nearest_neighbours_Å": {"Co–H": 1.5, "Er–H": 2.34}, "neighbours": {"Er": "12 H at 2.34 Å and 6 Co at 3.05 Å", "Co": "6 H at 1.50 Å and 6 Er at 3.05 Å [CoH₆ octahedron]", "H": "1 Co at 1.50 Å and 2 Er at 2.34 Å"}, "lowest_mixture_of_other_formulas": [{"formula": "ErCoH4", "space_group": "Cmcm", "share_of_atoms": 0.75, "formation_energy_eV_per_atom": -0.535, "structure_is_from": "Alexandria"}, {"formula": "H2", "share_of_atoms": 0.25}], "energy_above_that_mixture_meV_per_atom": 2}, "structure": {"cell": {"a": 4.239, "c": 10.966}, "sites": [["Er", "3a", 0, 0, 0], ["Co", "3b", 0, 0, 0.5], ["H", "18h", 0.1635, 0.8365, 0.2425]], "relaxed_in": "r²SCAN", "before_relaxation": {"source": "a calculated one from the Alexandria database", "space_group": "R-3m", "cell": {"a": 4.234, "c": 10.868}, "sites": [["Er", "3a", 0, 0, 0], ["Co", "3b", 0, 0, 0.5], ["H", "18h", 0.1601, 0.8399, 0.2431]]}}, "notes_on_the_results": {"notes": ["Through its 12 H, Er shares edges with 6 Er and 6 Co. Through its 6 H, Co shares edges with 6 Er.", "The formation energy is relative to hcp Er (taken without spin, though weak 5d moments would lower that metal by about 20 meV per atom in r²SCAN with 4f frozen), ferromagnetic fcc Co (lower in r²SCAN than its usual form) and H₂ molecules.", "The relaxed crystal is itself among the listed phases, one from Alexandria.", "No moments survive from a start with parallel spins.", "The band gap is indirect, from Γ to the zone-boundary point k = (0, 0.5, 1). The least direct gap lies at a point near k = (0, 0.38, 0.75). Here k is in the reciprocal axes of the conventional cell."]}, "run_times": {"relaxation_and_ground_state": ["The learned potential PET-OMat, first guess at the structure, which DFT may not use (8 atoms): 12 s on 4 vCPUs (AMD EPYC).", "Our DFT code, r²SCAN single point, 2 runs (8 atoms): 4 s (9×9×9 k-mesh) and 5 s (196 k-points, spin-polarised) on 4 vCPUs (Intel Xeon).", "Our DFT code, r²SCAN relaxation (8 atoms, 196 k-points, 7 steps): 6 s on 4 vCPUs (Intel Xeon).", "Our DFT code, r²SCAN single point with band energies, 2 runs (8 atoms, 196 k-points): 4 s (bands at 21 k-points) and 5 s (bands at 112 k-points) on 4 vCPUs (Intel Xeon).", "Together these used 2.4 vCPU-minutes."]}}